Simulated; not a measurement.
{"formula": "RbLaMgS3", "space_group": "Cmcm", "property": "effective masses", "method": {"name": "r²SCAN+rVV10 without spin–orbit coupling or phonons, as the bare bands' conductivity masses, averaged over each edge's carriers at 300 K", "program": "The DFT code and BoltzTraP2 26.3.1", "known_error": "In our tests against HSE06 with spin–orbit coupling, r²SCAN's mean masses were 8% off for the electrons of 12 semiconductors and 13% off for the holes of nine, which were mostly too light."}, "notes": ["A carrier's mass is the harmonic mean over directions.", "The distance to the next band is the least at one k-point, among the states within 0.1 eV of the edge.", "Coordinates of k are in the reciprocal axes of the conventional cell.", "The remaining notes are on the crystal's structure and ground state.", "The gap in r²SCAN+rVV10 is typically 20 to 30% too narrow, by our tests."], "structure": {"cell": {"a": 4.264, "b": 14.328, "c": 11.353}, "sites": [["Rb", "4c", 0, 0.2579, 0.25], ["La", "4a", 0, 0, 0], ["Mg", "4c", 0, 0.5368, 0.25], ["S", "4c", 0, 0.9439, 0.25], ["S", "8f", 0, 0.3766, 0.5693]], "relaxed_in": "r²SCAN+rVV10", "starting_structure": "a calculated one from the Open Quantum Materials Database"}, "values": {"electron_mass_mₑ": 0.87, "electron_masses_by_direction_mₑ": {"along a": 0.57, "along b": 1.2, "along c": 1.2}, "electron_density_of_states_mass_mₑ": 0.9, "effective_density_of_conduction_states_at_300_K_per_cm3": 2.2e+19, "conduction_bottom_at": "zone-boundary point k = (0, 1, 0)", "distance_to_the_next_conduction_band_eV": 0.24, "hole_mass_mₑ": 2.8, "hole_masses_by_direction_mₑ": {"along a": 1.3, "along c": 6.5, "along b": 6.8}, "hole_density_of_states_mass_mₑ": 7.5, "effective_density_of_valence_states_at_300_K_per_cm3": 5.2e+20, "valence_top_at": "near k = (0.23, 0.98, 0)", "distance_to_the_next_valence_band_eV": 0.0}, "ground_state": {"method": "r²SCAN+rVV10", "program": "dft", "energy_above_hull_meV_per_atom": 80, "magnetic_order": "none"}, "run_times": {"this_property": ["r²SCAN+rVV10 single point with band energies, 5 runs (12 atoms, 24 k-points): from 13 s (bands at 255 k-points) to 51 s (bands at 320 k-points) on 16 vCPUs (Intel Xeon), summing to 2.0 min.", "r²SCAN+rVV10 single point with band energies (12 atoms, 24 k-points, bands at 1 k-point): 12 s on 4 vCPUs (Intel Xeon).", "BoltzTraP2, band interpolation and Boltzmann transport (12 atoms, 8 bands, 478 irreducible k-points): 8 s on 4 vCPUs (AMD EPYC).", "Together these used 33 vCPU-minutes."]}}